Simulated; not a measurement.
{"formula": "FrAuNpSe3", "space_group": "Cmcm", "property": "Mössbauer parameters", "of": {"nucleus": "197Au"}, "method": {"name": "r²SCAN+rVV10", "program": "dft", "known_error": "Those of linear gold(I) were 11 to 38% too small, and those of square-planar gold(III) up to 1.9 mm/s off, most of all where the measured one is near zero. These runs use the DFT code's usual PAW data, as the ground state did."}, "notes": ["The hyperfine field rests on the calculated magnetic order, leaves out its orbital and dipolar parts, which can be as large, and isn't given as a value. It has hardly been tested at this nucleus, and may be several times off.", "Spin–orbit coupling is left out, which can move the gradients at and beside Au and Np. In our tests it moved some heavy elements' by next to nothing, and Bi's in Bi₂Se₃ by over half.", "The gradients are those of the magnetic state, whose order, uneven filling of the orbitals or slight distortion can give a site a gradient or an asymmetry that the structure's symmetry forbids.", "The remaining notes are on the crystal's structure and ground state.", "Nearly all the compounds of Fr from which the hull is built are copies of like elements' compounds, so a missing competing phase is likelier than usual.", "A partly filled 5f shell has several states in r²SCAN, and a calculation can end in one that is up to 0.1 eV per atom above the lowest, with another gap and another ranking of the magnetic orders.", "The ground state's moments on neptunium are the spins alone, without the orbital moments that spin–orbit coupling brings. The real moments on neptunium, and their order, may be quite different, or they may vanish.", "r²SCAN puts the filled 5f levels of neptunium too high and the empty ones too low, so the real gap may be much wider than r²SCAN's.", "r²SCAN+rVV10 can choose the wrong magnetic order, or give one to a crystal that really has none."], "caution": "The crystal's structure or ground state is in some doubt; see the notes after the results.", "structure": {"cell": {"a": 4.203, "b": 16.094, "c": 10.723}, "sites": [["Fr", "4c", 0, 0.2534, 0.25], ["Au", "4c", 0, 0.5427, 0.25], ["Np", "4a", 0, 0, 0], ["Se", "4c", 0, 0.9407, 0.25], ["Se", "8f", 0, 0.3816, 0.5405]], "relaxed_in": "r²SCAN+rVV10", "starting_structure": "a guess, made by putting other elements into another crystal's structure, with its cell estimated from like compounds, by learned potentials and a fit to DFT's volumes"}, "values": {"sites": {"Au": {"isomer_shift_mm_per_s": null, "quadrupole_splitting_mm_per_s": -1.0, "Vzz_1e21_V_per_m2": -9.46, "asymmetry": 0.05, "Vzz_axis": "along c", "contact_hyperfine_field_T": null}}}, "ground_state": {"method": "r²SCAN+rVV10", "program": "dft", "energy_above_hull_meV_per_atom": 0, "magnetic_order": "ferromagnetic", "kind_of_order_is_decided_in_this_method": false}, "notes_on_the_results": {"notes": ["The parameters are for atoms at rest. Velocities are for the γ ray of 77.3 keV. The splitting has the sign of eQVzz, for the ground level's tabulated quadrupole moment Q of +547 mb (Stone, IAEA, INDC(NDS)-0833, 2021).", "At Au the isomer shift comes out as −0.70 mm/s.", "At Au the calculation gives a contact hyperfine field of +4.6 T, counted as positive along the crystal's net spin moment.", "The isomer shift is against a source in Pt, from the density at the nucleus by a straight line that is fitted to the measured shifts of 12 sites. It misses those by nearly a fifth of their range, so the shift isn't given as a value.", "The remaining notes are on the crystal's structure and ground state.", "The magnetic order is undecided, since the states that were compared may fill their orbitals differently."]}, "run_times": {"this_property": ["r²SCAN+rVV10 single point with electric field gradients (12 atoms, 120 k-points, spin-polarised): 5.3 min on 4 vCPUs (Intel Xeon)."]}}